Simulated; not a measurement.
{"formula": "Sr3In2O6", "space_group": "I4/mmm", "property": "surface energy and band edges", "of": {"face": "(1 0 3)", "terminations": ["O, with Sr at 1.22 Å beneath it as cut", "2 O, with In at 0.18 Å and Sr at 0.88 Å beneath it as cut"]}, "method": {"name": "r²SCAN on a slab", "program": "dft"}, "notes": ["The cut isn't flat, but goes round some atoms.", "The cut breaks 20.4 Sr–O (2.63 to 2.94 Å) and 6.1 In–O (2.07 to 2.10 Å) bonds per nm², for the two new faces together.", "The slab's two sides differ, so its energy and stress are their means, and any pair of numbers is in the order of the terminations.", "The slab is bare and stoichiometric. A learned potential (PET-OMat) chose its cut and starting positions, from which r²SCAN relaxed it, with its middle held.", "The remaining notes are on the crystal's structure and ground state.", "The gap of an oxide of Zn, Cd, In or tetravalent Sn in r²SCAN is often half the real one."], "caution": "Some of these results are doubtful; see the notes after them.", "values": {"mean_surface_energy_J_per_m2": null, "ionisation_energy_eV": null, "electron_affinity_eV": null}, "structure": {"cell": {"a": 4.12, "c": 20.378}, "sites": [["Sr", "2a", 0, 0, 0], ["Sr", "4e", 0, 0, 0.1828], ["In", "4e", 0, 0, 0.3997], ["O", "4e", 0, 0, 0.2984], ["O", "8g", 0, 0.5, 0.0806]], "relaxed_in": "r²SCAN", "starting_structure": "a calculated one from the Open Quantum Materials Database", "slab": {"atoms": 55, "thickness_A": 17.6, "surface_cell": {"a": 4.12, "b": 12.09, "gamma": 99.8}}}, "ground_state": {"method": "r²SCAN", "program": "dft", "energy_above_hull_meV_per_atom": 81, "magnetic_order": "none"}, "notes_on_the_results": {"notes": ["More than 3.5 Å below the face, neighbouring atoms move 0.6 Å against each other as the slab relaxes, so it may no longer be a piece of this crystal. So its figures are unreliable, and none is given as a value."], "on_the_method": {"known_error": "None applies, since it gives no value."}}, "run_times": {"this_property": ["The learned potential PET-OMat, first guess at the structure, which DFT may not use (11 atoms): 10 s on 4 vCPUs (AMD EPYC).", "The learned potential PET-OMat, screening and relaxations of candidate slabs, 3 runs (at most 128 atoms): from 75 s (1 face) to 8.7 min (13 faces) on 16 vCPUs (AMD EPYC), summing to 13 min.", "r²SCAN relaxation in a fixed cell, 2 runs (cell with vacuum, 6 steps): 16 s (22 atoms, 16 k-points) and 27 s (33 atoms, 8 k-points) on 16 vCPUs.", "r²SCAN single point, 4 runs: from 13 s (11 atoms, 60 k-points) to 48 s (33 atoms, 10 k-points, cell with vacuum) on 4 vCPUs, summing to 97 s.", "r²SCAN relaxation in a fixed cell, 6 runs (cell with vacuum): from 20 s (33 atoms, 8 k-points, 5 steps) to 66 s (55 atoms, 12 k-points, 9 steps) on 16 vCPUs (AMD EPYC), summing to 3.6 min.", "r²SCAN single point, 9 runs: from 15 s (33 atoms, 25 k-points, cell with vacuum) to 2.5 min (55 atoms, 70 k-points, cell with vacuum) on 16 vCPUs, summing to 6.3 min.", "r²SCAN single point, 5 runs: from 11 s (11 atoms, 70 k-points) to 40 s (33 atoms, 8 k-points, cell with vacuum) on 4 vCPUs, summing to 2.0 min.", "r²SCAN single point with band energies, 4 runs (cell with vacuum): from 39 s (33 atoms, 25 k-points, bands at 39 k-points) to 2.0 min (55 atoms, 21 k-points, bands at 24 k-points) on 16 vCPUs (AMD EPYC), summing to 4.7 min.", "r²SCAN single point with band energies, 2 runs (11 atoms, bands at 1 k-point): 6 s (49 k-points) and 8 s (147 k-points) on 4 vCPUs (Intel Xeon).", "HSE06 single point with band energies (11 atoms, 147 k-points, bands at 2 k-points): 28 s on 16 vCPUs (Intel Xeon).", "HSE06 single point, 3 runs (cell with vacuum): from 20 s (22 atoms, 9 k-points) to 75 s (33 atoms, 8 k-points) on 16 vCPUs (AMD EPYC), summing to 2.2 min.", "Together these used 8.4 vCPU-hours.", "These runs were for 4 cuts of its faces together."]}}